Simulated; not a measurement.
{"formula": "Ca2YGa4", "space_group": "Immm", "property": "orbital make-up of the electronic states", "method": {"name": "r²SCAN, with Löwdin's projections of the states", "program": "our DFT code", "known_error": "In our tests on 61 crystals, our DFT code and VASP agreed within 0.05 eV on a centre and 1 point on a share nine times in ten, but another choice of orbitals often changes a share by 10 to 60% of itself, and typically moves a centre by 0.1 eV, or by 0.3 for an early metal's d and 0.7 for a metal's p."}, "notes": ["Our DFT code projects the states on free atoms' orbitals, made orthogonal by Löwdin's method, and our own script averages over energy, so counts and shares are approximate.", "A shell's centre is the mean energy of the middle 80% of its filled states, over all its element's atoms, and its marks are the means around their 10% and 90% points. Its count includes its share of the bonds, so a formally empty shell has one too.", "Energies are from the Fermi level, and states are counted down to −17 eV. A shell may have gaps between its marks, so its centre is a mean and needn't be a level. Weight in a distant band can pull a mark far out, and the centre too.", "Densities of states are of both spins, and are converged to about 5%, except beside narrow peaks and in dips. Those at the Fermi level are averaged over about 0.1 eV, so beside a steep edge they take in its tail.", "The rest of the states lies in shells that aren't named, such as most elements' outer s, or in no orbital, as between the atoms. Most metals' empty p shells aren't projected on, so their neighbours' counts and shares take in part of that weight.", "The empty d shell of Ca is projected on for the shares, and not for the counts.", "The d shells of Ca and Y are wide enough to take in part of the neighbours' states, so their weight in the filled states and at the Fermi level can be too high."], "values": {"filled_shells": {"Y 4d": {"electrons_per_atom": 1.9, "centre_eV": -1.87, "lower_mark_eV": -6.7, "upper_mark_eV": -0.2}, "Ga 4s": {"electrons_per_atom": 1.1, "centre_eV": -6.38, "lower_mark_eV": -8.8, "upper_mark_eV": -2.5}, "Ga 4p": {"electrons_per_atom": 2.7, "centre_eV": -2.11, "lower_mark_eV": -6.3, "upper_mark_eV": -0.4}}, "states_at_the_fermi_level_per_eV_per_atom": 0.41, "mean_states_per_eV_per_atom_in_ranges_from_the_fermi_level": {"−1.5 to 0 eV": 0.63, "−0.3 to 0 eV": 0.51, "0 to 0.3 eV": 0.37, "0 to 1.5 eV": 0.45}, "shares_at_the_fermi_level_percent": {"Ga 4p": 48, "Y 4d": 23, "Ca 3d": 23, "Ga 4s": 2, "the rest": 4}, "states_at_the_fermi_level_per_eV_per_atom_of_its_element": {"Ca 3d": 0.33, "Y 4d": 0.67, "Ga 4s": 0.011, "Ga 4p": 0.34}}, "structure": {"cell": {"a": 4.25, "b": 4.195, "c": 18.669}, "sites": [["Ca", "4i", 0, 0, 0.315], ["Y", "2b", 0, 0.5, 0.5], ["Ga", "4i", 0, 0, 0.1369], ["Ga", "4j", 0.5, 0, 0.4353]], "relaxed_in": "r²SCAN", "starting_structure": "a calculated one from the Alexandria database"}, "ground_state": {"method": "r²SCAN", "program": "our DFT code", "energy_above_hull_meV_per_atom": 0, "magnetic_order": "none"}, "notes_on_the_results": {"notes": ["Within 1.5 eV of the Fermi level the density of states, per eV and atom and averaged over about 0.1 eV, is highest (0.78) at −0.95 eV. It stays above half of that from −2.33 to +0.03 eV, which reaches beyond those 1.5 eV. Within 1.5 eV of the Fermi level it is lowest (0.32) at +0.60 eV."]}, "run_times": {"this_property": ["Our DFT code, r²SCAN single point with density of states, 2 runs (7 atoms, 9×9×9 k-mesh, 16×16×16 k-mesh for the density of states): 27 to 37 s each on 16 vCPUs (AMD EPYC).", "Of these, the runs added for the analysis of the shells (methods run: r²SCAN) used 9.9 vCPU-minutes.", "Of these, the runs added for the analysis of the Fermi level (methods run: r²SCAN) used 7.2 vCPU-minutes.", "A calculation may also rest on runs that weren't added for it."]}}